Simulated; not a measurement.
{"formula": "AgMnOSe", "space_group": "P4/nmm", "property": "orbital make-up of the electronic states", "method": {"name": "r²SCAN, with Löwdin's projections of the states", "program": "our DFT code", "known_error": "In our tests on 61 crystals, our DFT code and VASP agreed within 0.05 eV on a centre and 1 point on a share nine times in ten, but another choice of orbitals often changes a share by 10 to 60% of itself, and typically moves a centre by 0.1 eV, or by 0.3 for an early metal's d and 0.7 for a metal's p."}, "notes": ["Our DFT code projects the states on free atoms' orbitals, made orthogonal by Löwdin's method, and our own script averages over energy, so counts and shares are approximate.", "A shell's centre is the mean energy of the middle 80% of its filled states, over all its element's atoms, and its marks are the means around their 10% and 90% points. Its count includes its share of the bonds, so a formally empty shell has one too.", "What a shell has below the lowest energy that is counted, as in the 2s bands of N, O and F, is left out, so its count can be short.", "Energies are from the Fermi level, and states are counted down to −12 eV. A shell may have gaps between its marks, so its centre is a mean and needn't be a level. Weight in a distant band can pull a mark far out, and the centre too.", "Densities of states are of both spins, and are converged to about 5%, except beside narrow peaks and in dips. Those at the Fermi level are averaged over about 0.1 eV, so beside a steep edge they take in its tail.", "The rest of the states lies in shells that aren't named, such as most elements' outer s, or in no orbital, as between the atoms. Most metals' empty p shells aren't projected on, so their neighbours' counts and shares take in part of that weight.", "These states are calculated without spin–orbit coupling, which would split Se 4p.", "The remaining notes are on the crystal's structure and ground state.", "Without a U, r²SCAN can turn an insulating sulfide or selenide with moments into a metal, as r²SCAN did GaV₄S₈ in our tests, though most such metals had no gap in HSE06 either.", "r²SCAN can give a metal moments that are too large, or that the real one lacks, and can choose the wrong order."], "values": {"filled_shells": {"Ag 4d": {"electrons_per_atom": 9.8, "centre_eV": -4.17, "lower_mark_eV": -5.4, "upper_mark_eV": -2.2}, "Mn 3d": {"electrons_per_atom": 5.1, "centre_eV": -3.33, "lower_mark_eV": -6.0, "upper_mark_eV": -1.2}, "O 2p": {"electrons_per_atom": 5.1, "centre_eV": -4.92, "lower_mark_eV": -6.8, "upper_mark_eV": -2.1}, "Se 4p": {"electrons_per_atom": 4.8, "centre_eV": -2.68, "lower_mark_eV": -5.4, "upper_mark_eV": -0.5}}, "states_at_the_fermi_level_per_eV_per_atom": 0.27, "mean_states_per_eV_per_atom_in_ranges_from_the_fermi_level": {"−1.5 to 0 eV": 0.62, "−0.3 to 0 eV": 0.23, "0 to 0.3 eV": 0.53, "0 to 1.5 eV": 0.17}, "shares_at_the_fermi_level_percent": {"Se 4p": 53, "Mn 3d": 20, "O 2p": 12, "Ag 4d": 12, "the rest": 3}, "states_at_the_fermi_level_per_eV_per_atom_of_its_element": {"Ag 4d": 0.13, "Mn 3d": 0.21, "O 2p": 0.13, "Se 4p": 0.56}}, "structure": {"origin_choice": 2, "cell": {"a": 3.983, "c": 9.545}, "sites": [["Ag", "2a", 0.75, 0.25, 0], ["Mn", "2c", 0.25, 0.25, 0.4551], ["O", "2b", 0.75, 0.25, 0.5], ["Se", "2c", 0.25, 0.25, 0.1873]], "relaxed_in": "r²SCAN", "starting_structure": "a calculated one from the Open Quantum Materials Database"}, "ground_state": {"method": "r²SCAN", "program": "our DFT code", "energy_above_hull_meV_per_atom": 150, "magnetic_order": "antiferromagnetic"}, "notes_on_the_results": {"notes": ["Within 1.5 eV of the Fermi level the density of states, per eV and atom and averaged over about 0.1 eV, is highest (0.85) at −0.85 eV. It stays above half of that from −1.43 to −0.23 eV. Unaveraged, it is under 0.002, as in a gap or a very light band, from about +1.41 to +1.61 eV."]}, "run_times": {"this_property": ["Our DFT code, r²SCAN single point with density of states (8 atoms, 324 k-points, 2,023-point k-mesh for the density of states, spin-polarised): 44 s on 16 vCPUs (AMD EPYC)."]}}